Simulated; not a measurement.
{"material": "amorphous SiO₂/largely crystalline HfO₂ with an oxide layer of 50% Ag and 50% Ge", "family": "dipole layers between amorphous silica and largely crystalline hafnia", "design": {"dopant": "Ag", "codopant": "Ge", "share": 50}, "added_cations_1e14_per_cm2": {"Ag": 3.63, "Ge": 3.63}, "method": "Learned potentials made this structure. NEP89 quenched the two films, and PET-MAD relaxed them, and then, with every mass set to 25 u, melted the middle of the stack at 5000 K, held it at 3200 K for 4.5 ps, cooled it to 1400 K in 9 ps and then to 100 K, and relaxed it. r²SCAN at 500 eV (PAW, Γ point, dipole correction) then relaxed it for up to 12 steps, towards 0.12 eV/Å. Atoms tagged 0 stayed where the potentials put them, and those tagged 2 moved as one body. The undoped stacks' and crystalline oxides' values were calculated beforehand in the DFT code, with the same PAW files. A threshold shift is the vacuum step of a blank, which is the same stack with a layer of HfO₂, less this stack's.", "check_against_measurements": "This method missed its check: for six elements, differences between mean shifts were 0.32 V off, where 0.25 was allowed and predicting no change gives 0.44. That supports a large change's direction, and not its size. The other quantities are unchecked. No measured shift was compared for Ag. No measured shift was compared for Ge.", "limits": "There is no silicon channel, gate metal or fixed charge, and the layer was put at the interface by hand. The potentials have no explicit long-range electrostatics. PET-MAD's energies favour large dipoles more than r²SCAN's do, so it probably exaggerates differences between layers. The slab's free faces can set its gap. The melt's height is fixed by an assumed volume for each oxide, which the added thickness mostly repeats.", "note": "This is one small glass. Its step scatters from glass to glass by 0.6 to 1.2 V, depending on the layer, so only the mean of many is a prediction. A state's shares are as the DFT code divides it among the atoms, and another division would give other shares.", "zero_of_the_shifts": "The blank only adds HfO₂ to HfO₂, which should shift nothing, yet its vacuum step lies 0.26 ± 0.05 V from that of the stack with no layer, for an unknown cause. So the zero of these shifts is unsure by about that much, and those from the blank were mostly more negative than the measured ones.", "threshold_shift_of_all_cells_V": {"mean": -0.768, "standard_error": 0.079, "cells": 123, "mean_from_the_stack_with_no_layer": -0.512}, "r2SCAN": {"vacuum_step_hafnia_less_silica_eV": -1.153, "slab_gap_eV": 2.866, "highest_filled_state_shares": {"O": 0.46, "Si": 0.01, "Hf": 0.01, "Ge": 0.01, "Ag": 0.52}, "lowest_empty_state_shares": {"O": 0.44, "Si": 0.02, "Hf": 0.04, "Ge": 0.07, "Ag": 0.43}, "threshold_shift_V": -0.261, "largest_force_left_eV_per_angstrom": 0.055, "dopants": {"Ag": {"effective_coordination_number": 3.13, "oxygen_bond_angstrom": 2.34, "share_of_its_oxygens_on_Si": 0.45, "share_of_its_oxygens_on_Hf": 0.64}, "Ge": {"effective_coordination_number": 3.97, "oxygen_bond_angstrom": 1.752, "share_of_its_oxygens_on_Si": 0.5, "share_of_its_oxygens_on_Hf": 0.29}}, "Si_O_Si_bridges": 41, "oxygens_on_one_Si": 14, "O_O_bonds": 0}, "structure_from_the_learned_potentials": {"cell_angstrom": [10.5, 10.5, 29.0], "elements": "O O O O O Si Si O Si Si Si O Si Si O O O Si O Si Si O O Si Si Si O O O O O Si O O O O O O O O Si O O O Si O O O O O O O O Si O O O Si Si O Si Si Si O Si O Si O O O O O Hf O O O Hf O Hf O O O O O O O Hf O O O Hf Hf O O O O Hf O O O O O O Hf Hf O Hf O Hf O O Hf O O Hf Hf O O Hf O Hf O Hf O Hf O Hf O O Hf O Hf O O Hf O O O O O O O Hf Hf O Ge Ag Ge O Ag O Ge Ag Ag O O O O O O O Ge", "tags": "101011000000111100101101001100010011001110100001010111001011010010110110211222221212112212212221212111111112222111222112211211122212121221211211111111111111111111", "positions_angstrom": [[9.004, 7.795, 10.701], [6.463, 9.793, 5.474], [6.874, 3.357, 12.825], [7.145, 3.904, 5.855], [5.45, 0.137, 10.68], [9.466, 0.71, 9.268], [5.062, 9.721, 6.312], [4.737, 3.018, 6.398], [2.286, 0.317, 6.392], [1.471, 7.931, 7.661], [6.609, 5.971, 8.747], [3.157, 4.156, 8.128], [1.906, 6.67, 11.707], [7.758, 3.055, 11.402], [0.946, 7.998, 11.616], [3.313, 7.138, 12.436], [5.326, 6.929, 8.373], [5.747, 4.28, 6.59], [3.988, 7.632, 18.003], [3.699, 2.698, 7.588], [10.476, 8.486, 10.4], [6.541, 2.577, 10.437], [3.79, 0.089, 5.756], [4.453, 0.06, 14.732], [8.681, 3.822, 6.423], [6.807, 9.943, 8.741], [0.981, 8.113, 9.186], [4.671, 9.868, 13.25], [4.597, 8.189, 6.202], [6.177, 4.528, 8.141], [0.676, 4.201, 8.767], [5.142, 1.74, 10.31], [8.748, 3.639, 8.043], [8.982, 10.395, 5.535], [1.156, 5.685, 12.754], [6.864, 6.246, 10.356], [1.889, 9.407, 7.103], [8.011, 6.479, 8.027], [10.035, 2.101, 9.835], [7.821, 0.604, 9.312], [2.137, 4.485, 9.434], [4.516, 2.015, 8.807], [2.91, 0.502, 14.85], [9.978, 0.842, 7.751], [9.97, 1.032, 6.135], [5.452, 10.163, 7.851], [8.366, 7.775, 5.712], [4.201, 2.065, 11.597], [2.732, 6.909, 7.408], [1.358, 7.684, 17.28], [0.962, 0.732, 5.528], [2.323, 3.421, 10.644], [6.932, 0.444, 12.823], [2.451, 7.669, 18.502], [9.45, 2.54, 5.776], [2.49, 1.681, 7.265], [6.666, 8.477, 12.08], [7.912, 9.303, 6.053], [5.876, 9.924, 12.151], [6.658, 8.687, 9.692], [9.066, 6.73, 6.767], [7.37, 7.762, 10.765], [4.341, 6.862, 7.063], [4.889, 5.607, 6.158], [3.216, 3.295, 12.004], [9.337, 5.275, 6.085], [9.726, 3.591, 9.321], [10.131, 10.051, 10.178], [0.046, 7.358, 7.097], [2.187, 5.924, 10.242], [8.725, 4.114, 10.569], [7.828, 9.237, 7.687], [9.693, 9.436, 21.986], [1.899, 6.255, 19.159], [3.175, 5.477, 14.704], [0.306, 0.686, 21.706], [7.025, 7.686, 23.077], [5.873, 2.436, 23.516], [4.434, 2.434, 21.996], [3.065, 9.428, 23.459], [9.493, 9.476, 19.808], [0.621, 5.937, 23.522], [8.824, 1.985, 12.038], [5.874, 5.94, 23.516], [5.252, 1.584, 14.736], [9.395, 2.449, 19.761], [7.026, 4.187, 23.082], [3.064, 5.931, 23.47], [6.984, 9.407, 19.407], [0.307, 4.185, 21.71], [9.69, 2.437, 21.989], [0.159, 5.85, 17.924], [3.028, 0.685, 21.511], [5.554, 4.184, 21.7], [3.065, 2.427, 23.475], [4.402, 9.658, 19.784], [9.692, 5.937, 21.985], [6.508, 4.178, 17.854], [0.622, 2.434, 23.526], [1.166, 3.913, 18.578], [6.824, 2.457, 19.714], [3.93, 2.474, 19.813], [0.282, 0.969, 13.749], [5.4, 2.453, 18.296], [1.22, 4.541, 14.355], [9.47, 7.686, 17.872], [0.158, 9.504, 18.014], [5.555, 7.683, 21.691], [4.436, 5.932, 21.996], [3.031, 7.672, 21.51], [8.312, 2.44, 23.454], [8.101, 7.706, 19.347], [6.531, 0.804, 17.839], [4.363, 5.713, 19.88], [1.774, 7.682, 23.095], [1.772, 4.181, 23.102], [8.281, 4.186, 21.497], [0.62, 5.416, 16.032], [5.44, 5.933, 18.246], [8.281, 0.69, 21.497], [7.022, 0.687, 23.08], [9.487, 5.863, 19.779], [2.929, 0.503, 19.424], [8.312, 9.437, 23.447], [2.888, 4.367, 19.432], [1.162, 0.946, 18.615], [8.019, 0.693, 19.351], [3.029, 4.174, 21.518], [0.622, 9.434, 23.523], [4.438, 9.433, 21.988], [0.713, 9.954, 16.121], [1.774, 0.682, 23.098], [5.018, 9.612, 15.9], [0.309, 7.687, 21.701], [8.048, 4.199, 19.36], [5.874, 9.436, 23.509], [8.313, 5.94, 23.449], [0.961, 2.391, 16.021], [8.283, 7.684, 21.494], [9.289, 0.662, 17.762], [6.963, 5.993, 19.568], [5.552, 0.686, 21.694], [10.446, 2.436, 17.89], [5.411, 9.544, 18.0], [6.517, 7.664, 17.671], [6.736, 1.85, 13.821], [7.863, 5.127, 14.124], [4.23, 5.884, 13.332], [4.029, 4.204, 17.761], [2.064, 7.616, 15.139], [8.176, 1.878, 14.805], [9.517, 2.15, 13.64], [6.179, 7.236, 15.602], [3.843, 3.338, 15.602], [2.373, 3.096, 13.369], [1.927, 9.093, 19.164], [5.848, 6.216, 13.829], [4.038, 0.844, 17.813], [9.269, 4.187, 17.724], [4.206, 4.575, 12.163], [9.862, 3.839, 13.903], [1.236, 0.831, 15.226]]}, "structure_after_r2SCAN": {"cell_angstrom": [10.5, 10.5, 29.0], "elements": "O O O O O Si Si O Si Si Si O Si Si O O O Si O Si Si O O Si Si Si O O O O O Si O O O O O O O O Si O O O Si O O O O O O O O Si O O O Si Si O Si Si Si O Si O Si O O O O O Hf O O O Hf O Hf O O O O O O O Hf O O O Hf Hf O O O O Hf O O O O O O Hf Hf O Hf O Hf O O Hf O O Hf Hf O O Hf O Hf O Hf O Hf O Hf O O Hf O Hf O O Hf O O O O O O O Hf Hf O Ge Ag Ge O Ag O Ge Ag Ag O O O O O O O Ge", "tags": "101011000000111100101101001100010011001110100001010111001011010010110110211222221212112212212221212111111112222111222112211211122212121221211211111111111111111111", "positions_angstrom": [[9.059, 7.765, 10.669], [6.463, 9.793, 5.474], [6.93, 3.435, 12.745], [7.145, 3.904, 5.855], [5.594, 0.162, 10.55], [9.476, 0.719, 9.27], [5.062, 9.721, 6.312], [4.737, 3.018, 6.398], [2.286, 0.317, 6.392], [1.471, 7.931, 7.661], [6.609, 5.971, 8.747], [3.157, 4.156, 8.128], [1.991, 6.705, 11.592], [7.781, 3.143, 11.322], [1.01, 8.023, 11.587], [3.418, 7.182, 12.272], [5.326, 6.929, 8.373], [5.747, 4.28, 6.59], [4.266, 7.855, 17.674], [3.699, 2.698, 7.588], [10.508, 8.505, 10.397], [6.596, 2.644, 10.341], [3.79, 0.089, 5.756], [4.605, 0.164, 14.518], [8.681, 3.822, 6.423], [6.807, 9.943, 8.741], [0.998, 8.142, 9.177], [4.735, 9.945, 13.046], [4.597, 8.189, 6.202], [6.177, 4.528, 8.141], [0.676, 4.201, 8.767], [5.225, 1.765, 10.248], [8.748, 3.639, 8.043], [8.982, 10.395, 5.535], [1.284, 5.662, 12.586], [6.884, 6.231, 10.352], [1.889, 9.407, 7.103], [8.011, 6.479, 8.027], [10.05, 2.117, 9.814], [7.84, 0.601, 9.295], [2.146, 4.489, 9.406], [4.516, 2.015, 8.807], [3.078, 0.614, 14.656], [9.978, 0.842, 7.751], [9.97, 1.032, 6.135], [5.452, 10.163, 7.851], [8.366, 7.775, 5.712], [4.302, 2.058, 11.538], [2.732, 6.909, 7.408], [1.643, 7.915, 16.932], [0.962, 0.732, 5.528], [2.359, 3.421, 10.603], [7.055, 0.446, 12.732], [2.731, 7.905, 18.16], [9.45, 2.54, 5.776], [2.49, 1.681, 7.265], [6.774, 8.502, 12.038], [7.912, 9.303, 6.053], [6.0, 9.951, 12.034], [6.695, 8.649, 9.657], [9.066, 6.73, 6.767], [7.426, 7.742, 10.729], [4.341, 6.862, 7.063], [4.889, 5.607, 6.158], [3.336, 3.31, 11.898], [9.337, 5.275, 6.085], [9.741, 3.606, 9.303], [10.14, 10.066, 10.189], [0.046, 7.358, 7.097], [2.238, 5.958, 10.129], [8.774, 4.194, 10.532], [7.828, 9.237, 7.687], [9.973, 9.678, 21.627], [2.183, 6.49, 18.816], [3.337, 5.522, 14.501], [0.586, 0.928, 21.348], [7.304, 7.927, 22.718], [6.153, 2.678, 23.157], [4.714, 2.676, 21.638], [3.345, 9.669, 23.1], [9.76, 9.719, 19.457], [0.901, 6.178, 23.163], [8.82, 2.039, 11.934], [6.154, 6.181, 23.157], [5.412, 1.662, 14.557], [9.67, 2.686, 19.424], [7.305, 4.428, 22.723], [3.344, 6.172, 23.111], [7.255, 9.622, 19.08], [0.586, 4.426, 21.351], [9.97, 2.678, 21.63], [0.429, 6.098, 17.63], [3.308, 0.926, 21.152], [5.833, 4.426, 21.342], [3.344, 2.668, 23.116], [4.667, 9.895, 19.441], [9.972, 6.178, 21.626], [6.792, 4.4, 17.5], [0.901, 2.675, 23.167], [1.446, 4.147, 18.242], [7.101, 2.686, 19.362], [4.216, 2.703, 19.457], [0.448, 1.128, 13.432], [5.686, 2.673, 17.946], [1.378, 4.574, 14.22], [9.747, 7.92, 17.54], [0.427, 9.733, 17.677], [5.835, 7.924, 21.332], [4.716, 6.174, 21.637], [3.311, 7.914, 21.152], [8.592, 2.682, 23.095], [8.374, 7.932, 19.0], [6.804, 1.011, 17.503], [4.643, 5.94, 19.521], [2.053, 7.923, 22.737], [2.051, 4.423, 22.743], [8.561, 4.428, 21.138], [0.803, 5.635, 15.752], [5.72, 6.155, 17.891], [8.561, 0.932, 21.138], [7.302, 0.928, 22.721], [9.752, 6.102, 19.438], [3.205, 0.749, 19.068], [8.592, 9.678, 23.088], [3.173, 4.596, 19.082], [1.443, 1.18, 18.254], [8.286, 0.913, 19.005], [3.308, 4.416, 21.159], [0.902, 9.676, 23.164], [4.718, 9.674, 21.629], [0.842, 10.172, 15.782], [2.053, 0.924, 22.739], [5.233, 9.7, 15.63], [0.589, 7.928, 21.343], [8.306, 4.431, 19.015], [6.153, 9.678, 23.151], [8.593, 6.182, 23.09], [1.163, 2.616, 15.666], [8.563, 7.926, 21.136], [9.553, 0.911, 17.436], [7.234, 6.225, 19.216], [5.831, 0.928, 21.336], [10.702, 2.673, 17.588], [5.687, 9.743, 17.692], [6.8, 7.885, 17.308], [6.913, 1.89, 13.683], [8.025, 5.242, 13.994], [4.37, 5.91, 13.12], [4.31, 4.425, 17.421], [2.349, 7.756, 14.8], [8.356, 1.94, 14.658], [9.646, 2.27, 13.455], [6.399, 7.416, 15.239], [4.006, 3.386, 15.386], [2.563, 3.116, 13.292], [2.208, 9.336, 18.801], [5.995, 6.266, 13.558], [4.312, 1.068, 17.458], [9.533, 4.416, 17.405], [4.315, 4.606, 11.948], [9.978, 3.954, 13.711], [1.416, 1.023, 14.897]]}, "run_times": ["melt and quench of 2 cells with the learned potential PET-MAD, 64 runs (162 atoms): 2,078 to 6,622 s each on 4 vCPUs (AMD EPYC, Intel Xeon).", "r²SCAN relaxation, 127 runs (162 atoms): 109 to 910 s each on 16 vCPUs (AMD EPYC, Intel Xeon).", "HSE06 single point, 3 runs (162 atoms): 580 to 706 s each on 16 vCPUs (AMD EPYC)."]}